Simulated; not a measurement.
{"formula": "Mn2OF3", "space_group": "C2/m", "property": "magnetic ground state among collinear orders", "method": {"name": "r²SCAN+U (U = 1.7 eV on Mn)", "program": "dft", "known_error": "On oxides and halides with a U in our tests, it told rightly whether a magnet has a net moment or is an antiferromagnet in 158 of 184, missed measured ordered moments by 0.3 μB on average, and gave an order to 10 of 11 that really have none. Its competing phases and elements may have used any of our builds. Put on one zero, their energies agreed within 0.13 meV per atom in nine of ten, but about one magnetic run in fifty ended in another state."}, "notes": ["The moments are spins alone, and a site's is that within a sphere whose radius is about 0.4 of its atom's shortest bond.", "A label such as Mn1 counts that element's sites, in the structure's order.", "The polarisation is averaged over about 0.1 eV."], "caution": "Some of these results are doubtful; see the notes after them.", "structure": {"cell": {"a": 9.223, "b": 6.745, "c": 9.344, "beta": 94.65}, "sites": [["Mn", "2a", 0, 0, 0], ["Mn", "2d", 0, 0.5, 0.5], ["Mn", "4i", 0.1469, 0, 0.617], ["Mn", "4i", 0.2443, 0, 0.2645], ["Mn", "4i", 0.3884, 0, 0.8938], ["O", "4g", 0, 0.3139, 0], ["O", "4i", 0.2939, 0, 0.4742], ["F", "4h", 0, 0.1956, 0.5], ["F", "4i", 0.0147, 0, 0.2362], ["F", "4i", 0.2236, 0, 0.0438], ["F", "4i", 0.474, 0, 0.2806], ["F", "8j", 0.2323, 0.3122, 0.2308]], "relaxed_in": "r²SCAN+U (U = 1.7 eV on Mn)", "starting_structure": "a calculated one from the Materials Project"}, "values": {"magnetic_order": "ferrimagnetic", "kind_of_order_is_decided_in_this_method": false, "net_moment_μB_per_formula_unit": 7.0, "magnetisation_T": 1.13, "site_moments_μB": {"Mn1": 4.14, "Mn2": 3.48, "Mn3": 4.0, "Mn4": 3.96, "Mn5": [3.41, -3.24], "O2": -0.08, "F1": 0.07, "F2": 0.06, "F3": [0.07, 0.01], "F4": [0.08, 0.01], "F5": 0.04}, "spin_polarisation_at_fermi_level_percent": 100, "whole_band_gap_of_the_insulating_spin_eV": 2.57, "list_of_orders": [{"order": "parallel spins", "energy_meV_per_magnetic_atom": 0}, {"order": "spins opposed in none of the Mn5–Mn5 pairs at 2.79 Å, none of the Mn1–Mn4 pairs at 3.22 Å, all of the Mn3–Mn5 pairs at 3.28 Å, none of the Mn1–Mn5 pairs at 3.63 Å, half of the Mn4–Mn5 pairs at 3.82 Å and all of the Mn2–Mn5 pairs at 3.89 Å", "energy_meV_per_magnetic_atom": 2.6}, {"order": "the ground state's order (spins opposed in all of the Mn5–Mn5 pairs at 2.79 Å, none of the Mn1–Mn4 pairs at 3.22 Å, half of the Mn3–Mn5 pairs at 3.28 Å, half of the Mn1–Mn5 pairs at 3.63 Å, half of the Mn4–Mn5 pairs at 3.82 Å and half of the Mn2–Mn5 pairs at 3.89 Å)", "energy_meV_per_magnetic_atom": 2.9}]}, "ground_state": {"method": "r²SCAN+U", "program": "dft", "energy_above_hull_meV_per_atom": 47}, "notes_on_the_results": {"notes": ["By their coarse meshes of k-points, the list's energies can be several meV off.", "Another structure of this formula, one from the Materials Project in space group Imma, lies 16 meV per atom below the crystal.", "The magnetic order is undecided, since the lowest states are too close to rank with confidence. One of them has opposed spins and no net moment, and the values are for another. Spins are opposed in all of the Mn5–Mn5 pairs at 2.74 Å and in none of the Mn2–Mn4 pairs at 3.09 Å.", "No state is clearly lower than this one, of those found from 66 collinear starts. The list's distances and energies, per Mn, are from rougher runs with fewer k-points, on the structure relaxed from parallel spins. With the two compared states relaxed and with the full k-points, this state lies 2.2 meV per Mn below parallel spins. The list leaves out further states, from +3.7 up.", "In its magnetic order, a distortion shifts atoms by up to 0.02 Å, which is averaged out in the structure that is given.", "The electrons with a U may settle in several states, and this is the lowest that a search found in this cell.", "The ground state's Fermi level lies about 0.2 eV below a gap of about 0.6 eV, with 1 hole between them for every 24 atoms. It is a half-metal, with its gap in the minority spin.", "The crystal comes out as a metal with its U, which suits insulators: a U favours moments, and an order of charges or orbitals that would open a gap can be missed."]}}